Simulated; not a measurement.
{"formula": "Hf3Zr4TiN8", "space_group": "R-3m", "property": "Bader charges", "method": {"name": "r²SCAN, with Bader's analysis of the density", "program": "our DFT code", "known_error": "In our tests on over 100 crystals, our DFT code's and VASP's mean charges of an element differed by 0.01 e in the median, and by about 0.3 e at most, in perchlorates, where our DFT code's match a calculation with all the electrons."}, "notes": ["A Bader charge is not an oxidation state: in a salt it's usually smaller, and in an alloy it also counts how the atoms share the space.", "Our own script averages the atoms' charges, and gives any maximum of the density on a bond between two like atoms of a non-metal or metalloid to those atoms.", "Electrons between the atoms, as in an electride, count as an atom's unless the density has a maximum there.", "The values leave out spin–orbit coupling."], "values": {"mean_charges_e": {"Hf": 2.13, "Zr": 1.92, "Ti": 1.76, "N": -1.98}, "mean_basin_volumes_Å3": {"Hf": 10.7, "Zr": 11.6, "Ti": 8.6, "N": 12.3}}, "structure": {"cell": {"a": 6.39, "c": 15.741}, "sites": [["Hf", "9d", 0.5, 0, 0.5], ["Zr", "3a", 0, 0, 0], ["Zr", "9e", 0.5, 0, 0], ["Ti", "3b", 0, 0, 0.5], ["N", "6c", 0, 0, 0.2466], ["N", "18h", 0.1653, 0.8347, 0.5794]], "relaxed_in": "r²SCAN", "starting_structure": "a calculated one from the Alexandria database"}, "ground_state": {"method": "r²SCAN", "program": "our DFT code", "energy_above_hull_meV_per_atom": 56, "magnetic_order": "none"}, "run_times": {"this_property": ["Our DFT code, r²SCAN single point with Bader charges (16 atoms, 11×11×11 k-mesh): 22 s on 16 vCPUs (AMD EPYC)."]}}